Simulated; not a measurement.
{"material": "amorphous Zn₀.₇Y₀.₃O₀.₇N₀.₃ on 4H-SiC", "family": "amorphous insulators on GaN and silicon carbide", "design": {"channel": "4H-SiC", "host": "Zn", "guest": "Y", "share": 0.3, "nitrogen": 0.3}, "what": "one cell of amorphous Zn₀.₇Y₀.₃O₀.₇N₀.₃", "formula": "Y19Zn44N19O44", "method": "Quenched from the melt with the learned potential PET-MAD, which also gave the vibrations, and relaxed with its cell in r²SCAN (our DFT code). The gap with vibrations is from one snapshot, so its difference from the gap at rest is noisy. A gap is at Γ. It passes over one filled level for every 20 anions, and up to as many empty ones that are spread over fewer than ten atoms. The optical permittivity is from r²SCAN in VASP.", "check_against_measurements": {"summary": "Barriers for holes were compared with 18 photoemission values from three groups, mostly of simple oxides on GaN. A change of insulator within one group's values was 0.63 eV off, against 1.03 eV for predicting no change, but among the metal oxides alone it was hardly better than predicting no change. Barriers for electrons failed the same check (1.6 eV off, no better than no change), and oxynitrides, the interface's own dipole and the other properties are unchecked.", "properties": {"barrier for holes": {"bar": "missed, with an error in a change of 0.63 eV, where 0.5 was allowed and predicting no change gives 1.03", "least_change_taken_as_resolved": "0.65 eV"}}, "failed": {"barrier for electrons": "an error in a change of 1.63 eV, against a bar of 0.50 and 1.60 for predicting no change"}}, "caveats": ["The hybrid's gaps of these glasses can miss those of real films by about 2 eV either way. Silica's is 9.9 eV against a measured 8.9 (Afanas'ev and Stesmans, 2000), and MgO's barriers on GaN are 2.3 eV for holes and 0.1 for electrons, against a measured 1.2 and 2.8 (Supardan and colleagues, 2019)."], "caution": "Some of these results are doubtful; see the notes after them.", "quench_ps": 14.1, "partly_crystallised": false, "density_g_cm3": 5.103, "optical_permittivity_zz": 4.882, "gap_ev": {"r2scan": 1.441, "hse06": 2.275, "dielectric_dependent_pbe0": 2.658, "dielectric_dependent_pbe0_with_vibrations": 2.373}, "cations": {"Y": {"anions_around": 5.947, "median_bond_angstrom": 2.294}, "Zn": {"anions_around": 3.341, "median_bond_angstrom": 1.968}}, "largest_force_left_ev_angstrom": 0.049, "structure_from_learned_potential": {"lattice_angstrom": [[12.206, 0.0, 0.0], [0.0, 12.206, 0.0], [0.0, 0.0, 12.206]], "sites_fractional": [["Zn", 0.5935, 0.5724, 0.4827], ["N", 0.5025, 0.177, 0.2948], ["Zn", 0.554, 0.6822, 0.7033], ["O", 0.3607, 0.8849, 0.2749], ["Zn", 0.2344, 0.041, 0.8574], ["Zn", 0.8333, 0.0441, 0.4173], ["Zn", 0.8783, 0.2482, 0.2281], ["Y", 0.2121, 0.8185, 0.7763], ["Y", 0.0259, 0.7912, 0.302], ["O", 0.4673, 0.6526, 0.1288], ["O", 0.7563, 0.3125, 0.3078], ["O", 0.4299, 0.4159, 0.1715], ["Zn", 0.4678, 0.8015, 0.3725], ["Y", 0.086, 0.5712, 0.137], ["O", 0.5082, 0.6483, 0.8715], ["Y", 0.1274, 0.4609, 0.4484], ["O", 0.3501, 0.9261, 0.8183], ["Zn", 0.7775, 0.6692, 0.8718], ["N", 0.5038, 0.5699, 0.6132], ["Y", 0.8483, 0.5504, 0.6061], ["O", 0.27, 0.6605, 0.8195], ["O", 0.1102, 0.9456, 0.8634], ["O", 0.7301, 0.9695, 0.5398], ["Zn", 0.934, 0.7758, 0.7104], ["O", 0.2488, 0.8091, 0.0223], ["O", 0.2434, 0.0838, 0.3329], ["Y", 0.8085, 0.6953, 0.1304], ["N", 0.1339, 0.2906, 0.5193], ["N", 0.3532, 0.431, 0.3972], ["O", 0.8795, 0.8963, 0.3606], ["O", 0.0199, 0.0921, 0.0126], ["Y", 0.5816, 0.1988, 0.7141], ["Zn", 0.3921, 0.1601, 0.94], ["O", 0.847, 0.5754, 0.9952], ["Zn", 0.2188, 0.1741, 0.4614], ["N", 0.5507, 0.1634, 0.9125], ["Y", 0.2688, 0.9278, 0.4479], ["Zn", 0.5822, 0.3025, 0.9531], ["O", 0.7075, 0.0532, 0.3175], ["O", 0.7344, 0.506, 0.4713], ["N", 0.5947, 0.8282, 0.7337], ["O", 0.2264, 0.578, 0.5518], ["Zn", 0.6124, 0.6428, 0.2808], ["O", 0.9281, 0.6414, 0.2727], ["Zn", 0.6909, 0.9458, 0.7011], ["Zn", 0.5626, 0.7855, 0.1137], ["N", 0.4855, 0.6477, 0.3774], ["Zn", 0.3566, 0.9272, 0.9916], ["Zn", 0.0097, 0.2455, 0.4222], ["O", 0.4616, 0.9252, 0.4686], ["Zn", 0.565, 0.029, 0.9762], ["O", 0.2634, 0.5468, 0.0799], ["Zn", 0.085, 0.3291, 0.1995], ["O", 0.9417, 0.403, 0.4392], ["Zn", 0.4388, 0.3202, 0.311], ["Zn", 0.1685, 0.7249, 0.55], ["Zn", 0.0985, 0.0692, 0.2522], ["Zn", 0.2497, 0.817, 0.1835], ["O", 0.019, 0.5044, 0.624], ["O", 0.4952, 0.0684, 0.6375], ["O", 0.8836, 0.1669, 0.5017], ["N", 0.304, 0.0734, 0.049], ["N", 0.0196, 0.1988, 0.2711], ["Zn", 0.6546, 0.1954, 0.2431], ["Zn", 0.4912, 0.4329, 0.6772], ["N", 0.4029, 0.3041, 0.6587], ["O", 0.1223, 0.8257, 0.4423], ["Y", 0.0489, 0.8973, 0.0324], ["Zn", 0.5725, 0.8076, 0.8899], ["O", 0.699, 0.7555, 0.9867], ["N", 0.9991, 0.1399, 0.7177], ["O", 0.1103, 0.9227, 0.2017], ["Zn", 0.3825, 0.5701, 0.5047], ["Zn", 0.8122, 0.8421, 0.4942], ["Zn", 0.764, 0.3998, 0.7853], ["Y", 0.0131, 0.3226, 0.6575], ["Zn", 0.8559, 0.1105, 0.6543], ["Y", 0.3533, 0.6611, 0.9772], ["N", 0.899, 0.7856, 0.8592], ["O", 0.9368, 0.416, 0.1677], ["O", 0.0826, 0.7268, 0.6899], ["O", 0.1383, 0.3809, 0.7802], ["Zn", 0.3485, 0.1382, 0.6696], ["O", 0.7727, 0.2086, 0.1097], ["O", 0.8341, 0.3644, 0.6503], ["Y", 0.7962, 0.417, 0.0549], ["Zn", 0.7782, 0.1754, 0.8739], ["O", 0.7428, 0.5604, 0.7646], ["Y", 0.3787, 0.0597, 0.2191], ["Zn", 0.2742, 0.314, 0.752], ["O", 0.2907, 0.8204, 0.607], ["N", 0.1658, 0.3162, 0.058], ["Zn", 0.1205, 0.0903, 0.6443], ["Zn", 0.0159, 0.0877, 0.8585], ["O", 0.6723, 0.7909, 0.2301], ["N", 0.8563, 0.9317, 0.0968], ["N", 0.2492, 0.0592, 0.5733], ["O", 0.186, 0.6862, 0.2477], ["N", 0.738, 0.087, 0.7569], ["O", 0.8225, 0.3169, 0.9044], ["O", 0.0025, 0.731, 0.0866], ["N", 0.5114, 0.895, 0.0149], ["Y", 0.8415, 0.49, 0.3123], ["Y", 0.3396, 0.5647, 0.255], ["Y", 0.1468, 0.5612, 0.7395], ["O", 0.1479, 0.4633, 0.2704], ["Zn", 0.7648, 0.9268, 0.2323], ["N", 0.292, 0.1756, 0.8197], ["Zn", 0.1141, 0.3976, 0.9381], ["Zn", 0.9767, 0.6651, 0.9334], ["O", 0.6178, 0.4399, 0.9976], ["N", 0.7056, 0.5475, 0.1933], ["O", 0.8593, 0.7282, 0.5811], ["O", 0.6322, 0.2182, 0.5424], ["Y", 0.7665, 0.3123, 0.4878], ["Y", 0.5781, 0.0701, 0.4565], ["O", 0.6007, 0.3741, 0.7849], ["Zn", 0.2987, 0.3861, 0.0941], ["Y", 0.4408, 0.9037, 0.6597], ["Zn", 0.3594, 0.3488, 0.5215], ["Zn", 0.5978, 0.5245, 0.8612], ["Zn", 0.1716, 0.1617, 0.0369], ["Zn", 0.8118, 0.8731, 0.9589], ["Zn", 0.5593, 0.5092, 0.1301], ["Zn", 0.865, 0.0863, 0.0794], ["O", 0.0774, 0.5494, 0.9228]]}, "structure_after_r2scan": {"lattice_angstrom": [[11.919, 0.117, 0.409], [0.117, 12.316, -0.064], [0.409, -0.064, 12.288]], "sites_fractional": [["Zn", 0.5955, 0.5815, 0.4905], ["N", 0.4991, 0.1784, 0.2939], ["Zn", 0.5496, 0.6814, 0.7061], ["O", 0.3695, 0.8822, 0.2682], ["Zn", 0.2399, 0.0445, 0.8509], ["Zn", 0.834, 0.0383, 0.4203], ["Zn", 0.8856, 0.2461, 0.2279], ["Y", 0.2071, 0.8195, 0.7711], ["Y", 0.0249, 0.7894, 0.3059], ["O", 0.4569, 0.6545, 0.1267], ["O", 0.7602, 0.3153, 0.3143], ["O", 0.4313, 0.4145, 0.1659], ["Zn", 0.5001, 0.8108, 0.3513], ["Y", 0.0786, 0.5738, 0.1348], ["O", 0.508, 0.6527, 0.8724], ["Y", 0.1325, 0.4585, 0.4491], ["O", 0.3498, 0.921, 0.8132], ["Zn", 0.7758, 0.6582, 0.8799], ["N", 0.4945, 0.5707, 0.6193], ["Y", 0.8497, 0.5429, 0.6057], ["O", 0.2681, 0.6654, 0.8168], ["O", 0.1112, 0.9522, 0.866], ["O", 0.7211, 0.9651, 0.5342], ["Zn", 0.9215, 0.7686, 0.706], ["O", 0.2454, 0.8148, 0.0239], ["O", 0.2467, 0.0751, 0.3336], ["Y", 0.8045, 0.6951, 0.1348], ["N", 0.1363, 0.2888, 0.5184], ["N", 0.3469, 0.436, 0.3951], ["O", 0.8706, 0.8894, 0.3584], ["O", 0.0149, 0.0952, 0.0172], ["Y", 0.5712, 0.1969, 0.7178], ["Zn", 0.3968, 0.1612, 0.9502], ["O", 0.8526, 0.5756, 0.0005], ["Zn", 0.2248, 0.1693, 0.4612], ["N", 0.5665, 0.1669, 0.9242], ["Y", 0.2764, 0.9203, 0.4428], ["Zn", 0.5804, 0.31, 0.9603], ["O", 0.7148, 0.0616, 0.3183], ["O", 0.7345, 0.5032, 0.4775], ["N", 0.595, 0.8265, 0.7318], ["O", 0.2239, 0.5806, 0.5495], ["Zn", 0.6039, 0.6212, 0.2879], ["O", 0.9261, 0.641, 0.2686], ["Zn", 0.6877, 0.9485, 0.6998], ["Zn", 0.5549, 0.7835, 0.1121], ["N", 0.4857, 0.6566, 0.3893], ["Zn", 0.3539, 0.9305, 0.9838], ["Zn", 0.016, 0.2474, 0.4223], ["O", 0.4688, 0.9273, 0.4589], ["Zn", 0.5729, 0.0297, 0.9827], ["O", 0.2634, 0.5423, 0.0742], ["Zn", 0.0925, 0.3359, 0.1982], ["O", 0.9447, 0.4084, 0.4364], ["Zn", 0.433, 0.3223, 0.306], ["Zn", 0.1642, 0.7274, 0.5482], ["Zn", 0.1058, 0.0703, 0.2543], ["Zn", 0.2547, 0.8204, 0.1839], ["O", 0.0224, 0.4989, 0.6287], ["O", 0.4998, 0.0626, 0.6369], ["O", 0.8883, 0.1602, 0.4992], ["N", 0.3016, 0.0745, 0.0546], ["N", 0.0297, 0.2045, 0.2694], ["Zn", 0.6562, 0.2036, 0.2475], ["Zn", 0.489, 0.4306, 0.674], ["N", 0.4034, 0.3025, 0.6478], ["O", 0.1217, 0.8252, 0.4412], ["Y", 0.0523, 0.9033, 0.0398], ["Zn", 0.5759, 0.8108, 0.8891], ["O", 0.6925, 0.7499, 0.9971], ["N", 0.0003, 0.1426, 0.7241], ["O", 0.1072, 0.9233, 0.2066], ["Zn", 0.3827, 0.5782, 0.5002], ["Zn", 0.8033, 0.8345, 0.4974], ["Zn", 0.7582, 0.3896, 0.7866], ["Y", 0.0195, 0.3219, 0.6684], ["Zn", 0.8609, 0.116, 0.6546], ["Y", 0.3449, 0.6641, 0.973], ["N", 0.8908, 0.7773, 0.8563], ["O", 0.9429, 0.4198, 0.1623], ["O", 0.079, 0.7244, 0.6921], ["O", 0.1432, 0.3835, 0.7831], ["Zn", 0.3509, 0.1398, 0.6564], ["O", 0.7762, 0.2176, 0.1179], ["O", 0.837, 0.3583, 0.65], ["Y", 0.7998, 0.4163, 0.0548], ["Zn", 0.754, 0.1674, 0.8796], ["O", 0.7442, 0.5521, 0.7702], ["Y", 0.3884, 0.0546, 0.2137], ["Zn", 0.2811, 0.3086, 0.7625], ["O", 0.2907, 0.8192, 0.6017], ["N", 0.1739, 0.3168, 0.0507], ["Zn", 0.1221, 0.0844, 0.6449], ["Zn", 0.0102, 0.0903, 0.8642], ["O", 0.6489, 0.7979, 0.241], ["N", 0.8475, 0.9323, 0.0948], ["N", 0.2563, 0.0545, 0.5695], ["O", 0.1843, 0.6889, 0.2409], ["N", 0.7339, 0.0867, 0.7513], ["O", 0.8083, 0.3089, 0.9059], ["O", 0.0002, 0.7369, 0.0849], ["N", 0.5099, 0.8998, 0.0176], ["Y", 0.8422, 0.4882, 0.313], ["Y", 0.3279, 0.5633, 0.2491], ["Y", 0.1523, 0.5624, 0.7348], ["O", 0.1494, 0.4701, 0.2685], ["Zn", 0.7563, 0.9258, 0.2372], ["N", 0.3182, 0.1706, 0.8181], ["Zn", 0.1222, 0.4063, 0.9417], ["Zn", 0.9804, 0.6716, 0.9328], ["O", 0.6209, 0.4472, 0.9936], ["N", 0.7051, 0.5438, 0.1931], ["O", 0.8608, 0.7203, 0.5748], ["O", 0.6324, 0.2181, 0.5474], ["Y", 0.7699, 0.31, 0.4912], ["Y", 0.578, 0.0741, 0.4576], ["O", 0.5882, 0.3724, 0.7878], ["Zn", 0.307, 0.3846, 0.0848], ["Y", 0.4449, 0.8993, 0.6488], ["Zn", 0.3603, 0.3534, 0.5165], ["Zn", 0.5918, 0.5232, 0.8573], ["Zn", 0.1649, 0.1621, 0.0406], ["Zn", 0.8085, 0.8684, 0.9615], ["Zn", 0.5564, 0.5187, 0.1232], ["Zn", 0.8516, 0.085, 0.0808], ["O", 0.0854, 0.5552, 0.9261]]}, "notes_on_the_results": {"known_limit": "Against 12 measured cases on GaN and SiC, ten of this method's conduction edges were within about 0.8 eV, as often high as low. MgO's was about 3 eV too low, and that of an oxide of Al and Ti 1.5 eV too high. So a change in the barrier for electrons between insulators was no better than predicting none. "}, "run_times": ["r²SCAN and HSE06 on the channel's crystal in our DFT code (8 atoms): 8 s on 16 vCPUs (Intel Xeon).", "melt, quench and vibrations of the glass with PET-MAD, 6 runs (126 atoms): 3,114 to 3,399 s each on 4 vCPUs (AMD EPYC).", "r²SCAN relaxation of the glass in our DFT code, 6 runs (126 atoms): 199 to 712 s each on 16 vCPUs (AMD EPYC, Intel Xeon).", "levels of the glass in our DFT code, once with HSE06 and twice with dielectric-dependent PBE0, 6 runs (126 atoms): 423 to 978 s each on 16 vCPUs (AMD EPYC, Intel Xeon).", "melt and quench of the insulator on the channel with PET-MAD, 10 runs (298 atoms): 937 to 2,145 s each on 16 vCPUs (AMD EPYC).", "r²SCAN relaxation of the stack in our DFT code, 10 runs (394 atoms): 238 to 745 s each on 16 vCPUs (AMD EPYC, Intel Xeon)."]}